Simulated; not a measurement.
{"formula": "Pd8AgGe2", "space_group": "Immm", "property": "electric field gradients and quadrupole couplings", "method": {"name": "r²SCAN", "program": "our DFT code", "known_error": "In our tests on 74 crystals, 83 quadrupole couplings of various elements lay typically 10% from the measured ones, and within 25% four times in five, though small ones can be far off."}, "notes": ["The gradients are for atoms at rest. Vzz is the tensor's principal value of largest size. A coupling is the size of eQVzz/h, for the isotope's tabulated quadrupole moment Q (Stone, IAEA, INDC(NDS)-0833, 2021). A site's number counts its element's sites in the structure's order."], "caution": "Some of these results are doubtful; see the notes after them.", "structure": {"cell": {"a": 4.017, "b": 6.985, "c": 12.028}, "sites": [["Pd", "4g", 0, 0.3043, 0], ["Pd", "4i", 0, 0, 0.151], ["Pd", "8l", 0, 0.2206, 0.3363], ["Ag", "2b", 0, 0.5, 0.5], ["Ge", "4j", 0.5, 0, 0.3139]], "relaxed_in": "r²SCAN", "starting_structure": "a guess, made by putting other elements into a known structure and scaling its cell"}, "values": {"sites": {"Pd1": {"Vzz_1e21_V_per_m2": 2.17, "asymmetry": 0.58, "isotope": "105Pd", "quadrupole_coupling_size_MHz": 34.7, "highest_NQR_line_MHz": 9.83}, "Pd2": {"Vzz_1e21_V_per_m2": 2.48, "asymmetry": 0.91, "isotope": "105Pd", "quadrupole_coupling_size_MHz": 39.5, "highest_NQR_line_MHz": 10.6}, "Pd3": {"Vzz_1e21_V_per_m2": 3.9, "asymmetry": 0.93, "isotope": "105Pd", "quadrupole_coupling_size_MHz": 62.3, "highest_NQR_line_MHz": 16.7}, "Ag": {"Vzz_1e21_V_per_m2": -1.05, "asymmetry": 0.98}, "Ge": {"Vzz_1e21_V_per_m2": 3.32, "asymmetry": 0.61, "Vzz_axis": "along c", "isotope": "73Ge", "quadrupole_coupling_size_MHz": 15.8, "highest_NQR_line_MHz": 2.54}}}, "ground_state": {"method": "r²SCAN", "program": "our DFT code", "energy_above_hull_meV_per_atom": 36, "magnetic_order": "none"}, "notes_on_the_results": {"notes": ["By Löwdin's projections, Ge's p orbital along the axis of Vzz holds 0.88 electrons, and the two across it 0.92 each on average. These counts move charge from anions to cations, so they compare only between sites with like neighbours, and to about 0.03 electron. In our tests an imbalance of under 0.2 electron followed the gradient poorly.", "The gradient at Pd1, Pd2 and Pd3 is what is left of large parts that cancel. In our repeats of gradients over 0.3 × 10²¹ V/m² that passed our other checks, our DFT code's and VASP's sizes differed by over a quarter at 3 of 36 sites of Pd and 12 of 55 of Pt.", "At Pd1, Pd2, Pd3 and Ag, a coarser mesh of k-points may change the gradient by up to a quarter, or by 0.04 × 10²¹ V/m² where it is small.", "Where the asymmetry is near 1, Vzz's sign and axis say little."]}, "run_times": {"this_property": ["Our DFT code, r²SCAN single point with electric field gradients (11 atoms, 1,152 k-points): 18 s on 16 vCPUs (AMD EPYC).", "Our DFT code, r²SCAN single point with electric field gradients (11 atoms, 480 k-points): 33 s on 4 vCPUs (AMD EPYC).", "Our DFT code, r²SCAN single point (11 atoms, 480 k-points): 45 s on 4 vCPUs (AMD EPYC).", "Together these used 10 vCPU-minutes."]}}